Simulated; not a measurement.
{"material": "amorphous Er₀.₇Al₀.₃O₀.₉₁N₀.₃₉ on monolayer WSe₂", "family": "amorphous insulators on monolayer channels", "design": {"channel": "WSe2", "host": "Er", "guest": "Al", "share": 0.3, "nitrogen": 0.3}, "what": "band alignment of amorphous Er₀.₇Al₀.₃O₀.₉₁N₀.₃₉ and monolayer WSe₂, as the mean of 16 stacks", "method": "A stack is periodic, with one perfect trigonal prismatic sheet of 12 formula units between the two faces of a film of the insulator. The film was melted and quenched alone by the learned potential PET-MAD, with every mass set to 25 u, and four hydrogens on each face, which extra anions balance (two H₂O in an oxide). Restraints kept it within 21 Å, the anions apart, and each hydrogen on an anion near its face. That potential, with D3's dispersion, laid the sheet on the film and set the stack's height. Then r²SCAN+rVV10 relaxed its atoms for up to about eight steps at Γ, and r²SCAN at one other k-point lined up the sheet and the film's middle by the potentials at their atoms. The insulator's edges are medians over 6 cells of the glass alone, which PET-MAD quenched and r²SCAN relaxed. They are from PBE0 with 1/ε∞ of exact exchange, in one snapshot of PET-MAD's zero-point and 300 K vibrations. The sheet is cut from the 2H crystal, as r²SCAN+rVV10 relaxes that. Its edges are the free sheet's in HSE06, each moved as spin–orbit coupling moves r²SCAN's. The code is our DFT code, but for the crystal, the spin–orbit shifts and the glass's ε∞, which are VASP's. The optical permittivity is from r²SCAN in VASP.", "check_against_measurements": {"summary": "This method failed its check, against 20 barriers for holes by photoemission on MoS₂ and WS₂ of one or more layers. A change of insulator was 1.31 eV off (root mean square), where 0.5 was allowed and predicting no change gives 1.28. The values were 1.0 eV off, and the worst, one each of TiO₂ and ZnO, 2.5 eV. Three changes of channel on silica were 0.95 eV off, against 0.57. Six conduction edges by internal photoemission were from 0.4 eV too low to 1.4 eV too high. These figures are from before hydrogen was tethered to the anions in the melt. The channel's gap, which the barrier for electrons subtracts, is unchecked, as are the density, the permittivity and the bonds.", "properties": {}}, "known_limit": "Where our DFT code holds a lanthanide's 4f shell in the core, it uses pslibrary's PAW files with an added f projector. That projector was set by agreement with VASP, so a repeat in VASP isn't wholly independent.", "caveats": ["The barriers rest on the dipoles of the film's faces, which the potential and the assumed amount of hydrogen set, and the standard errors leave that out. The potential feels no long-range field, and nothing keeps a film unpolarised. So a stack's barriers are for the film's middle, between faces whose own can differ by 2 eV. An insulator that is grown on a sheet may meet it quite differently, and its screening of the sheet's gap isn't included.", "A stack has a gap if r²SCAN gives it over 0.3 eV at its one k-point. The others are averaged in, and the mean is unsound if they are the majority.", "The learned potential treated Er as Y. DFT has Er with its 4f shell in the core, so the edges leave out any 4f levels.", "By our own rule, a cell is partly crystallised if its cations' strongest Bragg peak is over half a perfect crystal's. Glassy ones have 0.15 to 0.4 of it, and some lie between.", "The hybrid's gaps of these glasses can miss those of real films by about 2 eV either way. Silica's is 9.9 eV against a measured 8.9 (Afanas'ev and Stesmans, 2000).", "The quick quench leaves defects in some films, such as molecules of water, or silicon with under four anions."], "percent_of_stacks_with_a_gap": 87.5, "channel_gap_ev": 1.763, "values": {"electron_barrier_ev": 2.279, "hole_barrier_ev": 0.004, "insulator_gap_ev": 4.046, "density_g_cm3": 7.489, "optical_permittivity": 4.172}, "standard_errors_of_sampling": {"electron_barrier_ev": 0.15, "hole_barrier_ev": 0.108, "insulator_gap_ev": 0.197, "density_g_cm3": 0.078, "optical_permittivity": 0.037}, "standard_deviation_between_stacks_ev": 0.302, "with_the_glass_edges_from": {"r2scan": {"electron_barrier_ev": 1.868, "hole_barrier_ev": -0.801}, "hse06": {"electron_barrier_ev": 2.115, "hole_barrier_ev": -0.27}, "dielectric_dependent_pbe0_at_rest": {"electron_barrier_ev": 2.421, "hole_barrier_ev": 0.056}}, "partly_crystallised_but_counted_with_the_rest": {"stacks": "0 of 16", "cells_of_the_glass": "0 of 6"}, "estimate_for_four_sheets": {"how": "No such stack was calculated. Four free sheets' edges are placed by the potentials at their outermost sheet's atoms, in the monolayer's line-up. They are from a 6×6 k-mesh, which can widen the gap by about 0.1 eV.", "electron_barrier_ev": 2.395, "hole_barrier_ev": 0.061, "channel_gap_ev": 1.59}, "definitions": "The barrier for holes is the channel's valence edge less the insulator's, and that for electrons is the insulator's conduction edge less the channel's. By our own rule, the glass's valence edge passes over one filled level for every 20 anions, which in oxides usually puts it 0.2 to 0.7 eV under the highest, and with nitrogen can put it further. Its conduction edge passes over up to as many empty levels that are spread over fewer than ten atoms.", "run_times": ["r²SCAN and HSE06 on the channel in our DFT code, 2 runs (3 to 12 atoms): 24 to 45 s each on 16 vCPUs (AMD EPYC, Intel Xeon).", "melt, quench and vibrations of the glass with PET-MAD, 6 runs (106 atoms): 1,478 to 2,058 s each on 4 vCPUs (AMD EPYC).", "r²SCAN relaxation of the glass in our DFT code, 6 runs (106 atoms): 102 to 420 s each on 16 vCPUs (AMD EPYC).", "levels of the glass in our DFT code, once with HSE06 and twice with dielectric-dependent PBE0, 6 runs (106 atoms): 199 to 638 s each on 16 vCPUs (AMD EPYC, Intel Xeon).", "melt and quench of the film with PET-MAD, 16 runs (143 atoms): 1,095 to 1,635 s each on 4 vCPUs (AMD EPYC, Intel Xeon).", "relaxation of the sheet on the film with PET-MAD and D3, 16 runs (179 atoms): 256 to 771 s each on 4 vCPUs (AMD EPYC, Intel Xeon).", "r²SCAN+rVV10 relaxation of the stack in our DFT code, 16 runs (179 atoms): 114 to 290 s each on 16 vCPUs (AMD EPYC, Intel Xeon)."]}